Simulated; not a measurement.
{"formula": "Sr2PdPt3Si4", "space_group": "P-4m2", "property": "plasma frequency and Fermi velocity", "method": {"name": "r²SCAN", "program": "The DFT code and BoltzTraP2 26.3.1", "known_error": "In our tests on 28 metals, its plasma frequencies missed the measured ones by 13% in the median and were mostly too high, most of all in the magnets Fe and FeSn, at 1.7 and 2.6 times the measured."}, "notes": ["BoltzTraP2 interpolated the bands from 288 irreducible k-points. The sums over the Fermi surface are at 300 K, without spin–orbit coupling. The plasma frequency is Drude's, unscreened. All electrons are taken to have one mean free path λ, which isn't calculated. Correlations that make electrons heavier are left out."], "values": {"plasma_frequency_eV": 4.68, "rms_fermi_velocity_1e5_m_per_s": 6.05, "resistivity_times_mean_free_path_1e-16_ohm_m2": 14.0, "lowest_plasma_frequency_eV": 2.9, "highest_plasma_frequency_eV": 5.35, "resistivity_times_mean_free_path_along_best_axis_1e-16_ohm_m2": 10.4, "resistivity_times_mean_free_path_along_worst_axis_1e-16_ohm_m2": 45.1}, "structure": {"cell": {"a": 4.304, "c": 9.901}, "sites": [["Sr", "2g", 0, 0.5, 0.2542], ["Pd", "1a", 0, 0, 0], ["Pt", "1b", 0.5, 0.5, 0], ["Pt", "2g", 0, 0.5, 0.6219], ["Si", "1c", 0.5, 0.5, 0.5], ["Si", "1d", 0, 0, 0.5], ["Si", "2g", 0, 0.5, 0.8742]], "relaxed_in": "r²SCAN", "starting_structure": "a calculated one from the Alexandria database"}, "ground_state": {"method": "r²SCAN", "program": "dft", "energy_above_hull_meV_per_atom": 1, "magnetic_order": "none"}, "notes_on_the_results": {"notes": ["The plasma frequency is 5.35 eV in the ab plane and 2.90 along c, with a root mean square of 4.68. On their own k-mesh, these sums have 0.42 states per eV and atom at the Fermi level.", "The resistivity times λ is 10.4 × 10⁻¹⁶ Ω m² in the ab plane and 45.1 along c, with a harmonic mean of 14.0."]}, "run_times": {"this_property": ["r²SCAN single point with band energies (10 atoms, 256 k-points, bands at 50 k-points): 27 s on 4 vCPUs (AMD EPYC).", "r²SCAN single point with band energies, 4 runs (10 atoms, 256 k-points): from 14 s (bands at 126 k-points) to 27 s (bands at 320 k-points) on 16 vCPUs (AMD EPYC), summing to 75 s.", "BoltzTraP2, band interpolation and Boltzmann transport, 3 runs (10 atoms, 7 bands): from 5 s (50 irreducible k-points) to 5 s (288 irreducible k-points) on 4 vCPUs (AMD EPYC), summing to 15 s.", "Together these used 23 vCPU-minutes."]}}